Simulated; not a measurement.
{"material": "amorphous Ta₀.₆Sm₀.₄O₂.₁ on GaN", "family": "amorphous insulators on GaN and silicon carbide", "design": {"channel": "GaN", "host": "Ta", "guest": "Sm", "share": 0.4, "nitrogen": 0}, "what": "one periodic stack of amorphous Ta₀.₆Sm₀.₄O₂.₁ and GaN(0001), with two interfaces", "formula": "Ga120Sm13Ta19H18N120O76", "method": "Quenched from the melt with the learned potential PET-MAD, and partly relaxed in r²SCAN (our DFT code) with the channel's inner planes held. The barriers use this stack's line-up, HSE06 edges for the channel, and dielectric-dependent PBE0 edges for the vibrating glass. The channel is two mirrored halves, whose backs are capped with hydrogen and face each other across a gap.", "check_against_measurements": {"summary": "Barriers for holes were compared with 18 photoemission values from three groups, mostly of simple oxides on GaN. A change of insulator within one group's values was 0.63 eV off, against 1.03 eV for predicting no change, but among the metal oxides alone it was hardly better than predicting no change. Barriers for electrons failed the same check (1.6 eV off, no better than no change), and oxynitrides, the interface's own dipole and the other properties are unchecked.", "properties": {"barrier for holes": {"bar": "missed, with an error in a change of 0.63 eV, where 0.5 was allowed and predicting no change gives 1.03", "least_change_taken_as_resolved": "0.65 eV"}}, "failed": {"barrier for electrons": "an error in a change of 1.63 eV, against a bar of 0.50 and 1.60 for predicting no change"}}, "known_limit": "Against 12 measured cases on GaN and SiC, ten of this method's conduction edges were within about 0.8 eV, as often high as low. MgO's was about 3 eV too low, and that of an oxide of Al and Ti 1.5 eV too high. So a change in the barrier for electrons between insulators was no better than predicting none. Where our DFT code holds a lanthanide's 4f shell in the core, it uses pslibrary's PAW files with an added f projector. That projector was set by agreement with VASP, so a repeat in VASP isn't wholly independent.", "caveats": ["The learned potential treated Sm as Y. DFT has Sm with its 4f shell in the core, so the edges leave out any 4f levels.", "By our own rule, a cell is partly crystallised if its cations' strongest Bragg peak is over half a perfect crystal's. Glassy ones have 0.15 to 0.4 of it, and some lie between.", "The hybrid's gaps of these glasses can miss those of real films by about 2 eV either way. Silica's is 9.9 eV against a measured 8.9 (Afanas'ev and Stesmans, 2000), and MgO's barriers on GaN are 2.3 eV for holes and 0.1 for electrons, against a measured 1.2 and 2.8 (Supardan and colleagues, 2019)."], "against_photoemission": "This very pair wasn't compared. In the check's Ta₂O₅ on GaN, the insulator's conduction edge over the channel's valence edge is 0.78 eV above one group's measured value, and the barrier for holes is 0.44 eV above one group's measured value. This design may miss by another amount.", "quench_ps": 13.8, "partly_crystallised": false, "strongest_bragg_peak_of_the_cations": 0.264, "barriers_ev": {"electrons": 1.005, "holes": 1.614}, "r2scan_gap_at_one_k_point_ev": 2.412, "largest_force_left_ev_angstrom": 0.076, "structure_from_learned_potential": {"lattice_angstrom": [[9.567, 5.524, 0.0], [-9.567, 5.524, 0.0], [0.0, 0.0, 44.548]], "sites_fractional": [["Ga", 0.0039, 0.5026, 0.6302], ["Ga", 0.167, 0.8371, 0.6317], ["Ga", 0.9986, 0.9989, 0.628], ["Ga", 0.169, 0.3339, 0.6276], ["Ga", 0.333, 0.6671, 0.6321], ["Ga", 0.3344, 0.1658, 0.6303], ["Ga", 0.4959, 0.4924, 0.6285], ["Ga", 0.6649, 0.8353, 0.6307], ["Ga", 0.4981, 0.9987, 0.6296], ["Ga", 0.6691, 0.3343, 0.6277], ["Ga", 0.8311, 0.6668, 0.6316], ["Ga", 0.8318, 0.167, 0.6267], ["N", 0.1697, 0.6715, 0.6166], ["N", 0.3326, 0.0007, 0.6155], ["N", 0.168, 0.1657, 0.6151], ["N", 0.3332, 0.5018, 0.6152], ["N", 0.497, 0.8312, 0.6157], ["N", 0.4994, 0.3298, 0.6146], ["N", 0.6623, 0.6648, 0.6165], ["N", 0.8313, 0.9984, 0.6147], ["N", 0.6652, 0.1654, 0.6145], ["N", 0.8379, 0.5036, 0.6158], ["N", 0.9991, 0.8326, 0.6156], ["N", 0.0012, 0.3344, 0.6149], ["Ga", 0.1679, 0.6681, 0.5724], ["Ga", 0.3328, 0.9998, 0.5719], ["Ga", 0.1673, 0.1663, 0.5713], ["Ga", 0.3337, 0.5013, 0.5715], ["Ga", 0.4992, 0.8325, 0.572], ["Ga", 0.4994, 0.3325, 0.5711], ["Ga", 0.6666, 0.6668, 0.5723], ["Ga", 0.8326, 0.9989, 0.5711], ["Ga", 0.6658, 0.1661, 0.571], ["Ga", 0.8348, 0.5014, 0.5719], ["Ga", 0.0002, 0.8326, 0.5719], ["Ga", 0.0004, 0.3342, 0.5711], ["N", 0.0, 0.5, 0.5572], ["N", 0.1667, 0.8333, 0.5572], ["N", 0.0, 0.0, 0.5572], ["N", 0.1667, 0.3333, 0.5572], ["N", 0.3333, 0.6667, 0.5572], ["N", 0.3333, 0.1667, 0.5572], ["N", 0.5, 0.5, 0.5572], ["N", 0.6667, 0.8333, 0.5572], ["N", 0.5, 0.0, 0.5572], ["N", 0.6667, 0.3333, 0.5572], ["N", 0.8333, 0.6667, 0.5572], ["N", 0.8333, 0.1667, 0.5572], ["Ga", 0.0, 0.5, 0.5132], ["Ga", 0.1667, 0.8333, 0.5132], ["Ga", 0.0, 0.0, 0.5132], ["Ga", 0.1667, 0.3333, 0.5132], ["Ga", 0.3333, 0.6667, 0.5132], ["Ga", 0.3333, 0.1667, 0.5132], ["Ga", 0.5, 0.5, 0.5132], ["Ga", 0.6667, 0.8333, 0.5132], ["Ga", 0.5, 0.0, 0.5132], ["Ga", 0.6667, 0.3333, 0.5132], ["Ga", 0.8333, 0.6667, 0.5132], ["Ga", 0.8333, 0.1667, 0.5132], ["N", 0.1667, 0.6667, 0.4989], ["N", 0.3333, 1.0, 0.4989], ["N", 0.1667, 0.1667, 0.4989], ["N", 0.3333, 0.5, 0.4989], ["N", 0.5, 0.8333, 0.4989], ["N", 0.5, 0.3333, 0.4989], ["N", 0.6667, 0.6667, 0.4989], ["N", 0.8333, 1.0, 0.4989], ["N", 0.6667, 0.1667, 0.4989], ["N", 0.8333, 0.5, 0.4989], ["N", 0.0, 0.8333, 0.4989], ["N", 1.0, 0.3333, 0.4989], ["Ga", 0.1667, 0.6667, 0.4549], ["Ga", 0.3333, 1.0, 0.4549], ["Ga", 0.1667, 0.1667, 0.4549], ["Ga", 0.3333, 0.5, 0.4549], ["Ga", 0.5, 0.8333, 0.4549], ["Ga", 0.5, 0.3333, 0.4549], ["Ga", 0.6667, 0.6667, 0.4549], ["Ga", 0.8333, 1.0, 0.4549], ["Ga", 0.6667, 0.1667, 0.4549], ["Ga", 0.8333, 0.5, 0.4549], ["Ga", 0.0, 0.8333, 0.4549], ["Ga", 1.0, 0.3333, 0.4549], ["N", 0.0, 0.5, 0.4406], ["N", 0.1667, 0.8333, 0.4406], ["N", 0.0, 0.0, 0.4406], ["N", 0.1667, 0.3333, 0.4406], ["N", 0.3333, 0.6667, 0.4406], ["N", 0.3333, 0.1667, 0.4406], ["N", 0.5, 0.5, 0.4406], ["N", 0.6667, 0.8333, 0.4406], ["N", 0.5, 0.0, 0.4406], ["N", 0.6667, 0.3333, 0.4406], ["N", 0.8333, 0.6667, 0.4406], ["N", 0.8333, 0.1667, 0.4406], ["Ga", 0.0, 0.5, 0.3966], ["Ga", 0.1667, 0.8333, 0.3966], ["Ga", 0.0, 0.0, 0.3966], ["Ga", 0.1667, 0.3333, 0.3966], ["Ga", 0.3333, 0.6667, 0.3966], ["Ga", 0.3333, 0.1667, 0.3966], ["Ga", 0.5, 0.5, 0.3966], ["Ga", 0.6667, 0.8333, 0.3966], ["Ga", 0.5, 0.0, 0.3966], ["Ga", 0.6667, 0.3333, 0.3966], ["Ga", 0.8333, 0.6667, 0.3966], ["Ga", 0.8333, 0.1667, 0.3966], ["N", 0.1667, 0.6667, 0.3823], ["N", 0.3333, 1.0, 0.3823], ["N", 0.1667, 0.1667, 0.3823], ["N", 0.3333, 0.5, 0.3823], ["N", 0.5, 0.8333, 0.3823], ["N", 0.5, 0.3333, 0.3823], ["N", 0.6667, 0.6667, 0.3823], ["N", 0.8333, 1.0, 0.3823], ["N", 0.6667, 0.1667, 0.3823], ["N", 0.8333, 0.5, 0.3823], ["N", 0.0, 0.8333, 0.3823], ["N", 1.0, 0.3333, 0.3823], ["H", 0.3333, 1.0, 0.3594], ["H", 0.1667, 0.1667, 0.3594], ["H", 0.3333, 0.5, 0.3594], ["H", 0.5, 0.8333, 0.3594], ["H", 0.6667, 0.6667, 0.3594], ["H", 0.6667, 0.1667, 0.3594], ["H", 0.8333, 0.5, 0.3594], ["H", 0.0, 0.8333, 0.3594], ["H", 1.0, 0.3333, 0.3594], ["Ga", 0.9979, 0.4932, 0.0007], ["Ga", 0.1644, 0.8315, 0.0002], ["Ga", 0.0001, 0.9984, 0.0006], ["Ga", 0.1642, 0.3309, 0.0009], ["Ga", 0.3323, 0.6666, 0.0007], ["Ga", 0.3311, 0.1654, 0.9988], ["Ga", 0.4933, 0.495, 0.0009], ["Ga", 0.6658, 0.8332, 0.0001], ["Ga", 0.4989, 0.9983, 0.998], ["Ga", 0.6615, 0.3291, 0.9999], ["Ga", 0.8269, 0.6618, 0.0009], ["Ga", 0.8312, 0.1667, 0.0008], ["N", 0.1623, 0.664, 0.0142], ["N", 0.3326, 0.9986, 0.0135], ["N", 0.1672, 0.1654, 0.0144], ["N", 0.3269, 0.499, 0.015], ["N", 0.4996, 0.8345, 0.0143], ["N", 0.4957, 0.3286, 0.0148], ["N", 0.6624, 0.6653, 0.0151], ["N", 0.8344, 0.0002, 0.014], ["N", 0.6624, 0.1628, 0.0143], ["N", 0.8302, 0.4942, 0.0141], ["N", 0.9969, 0.8293, 0.0144], ["N", 0.9977, 0.3299, 0.0158], ["Ga", 0.1661, 0.6663, 0.0581], ["Ga", 0.334, 0.0003, 0.0576], ["Ga", 0.1674, 0.1667, 0.0582], ["Ga", 0.3325, 0.5001, 0.0584], ["Ga", 0.5003, 0.8341, 0.058], ["Ga", 0.4993, 0.3324, 0.0582], ["Ga", 0.6661, 0.6667, 0.0583], ["Ga", 0.8336, 0.0, 0.058], ["Ga", 0.6657, 0.1659, 0.058], ["Ga", 0.8328, 0.4989, 0.058], ["Ga", 0.9997, 0.8327, 0.0582], ["Ga", 0.9998, 0.333, 0.0588], ["N", 0.0, 0.5, 0.0727], ["N", 0.1667, 0.8333, 0.0727], ["N", 0.0, 0.0, 0.0727], ["N", 0.1667, 0.3333, 0.0727], ["N", 0.3333, 0.6667, 0.0727], ["N", 0.3333, 0.1667, 0.0727], ["N", 0.5, 0.5, 0.0727], ["N", 0.6667, 0.8333, 0.0727], ["N", 0.5, 0.0, 0.0727], ["N", 0.6667, 0.3333, 0.0727], ["N", 0.8333, 0.6667, 0.0727], ["N", 0.8333, 0.1667, 0.0727], ["Ga", 0.0, 0.5, 0.1166], ["Ga", 0.1667, 0.8333, 0.1166], ["Ga", 0.0, 0.0, 0.1166], ["Ga", 0.1667, 0.3333, 0.1166], ["Ga", 0.3333, 0.6667, 0.1166], ["Ga", 0.3333, 0.1667, 0.1166], ["Ga", 0.5, 0.5, 0.1166], ["Ga", 0.6667, 0.8333, 0.1166], ["Ga", 0.5, 0.0, 0.1166], ["Ga", 0.6667, 0.3333, 0.1166], ["Ga", 0.8333, 0.6667, 0.1166], ["Ga", 0.8333, 0.1667, 0.1166], ["N", 0.1667, 0.6667, 0.131], ["N", 0.3333, 1.0, 0.131], ["N", 0.1667, 0.1667, 0.131], ["N", 0.3333, 0.5, 0.131], ["N", 0.5, 0.8333, 0.131], ["N", 0.5, 0.3333, 0.131], ["N", 0.6667, 0.6667, 0.131], ["N", 0.8333, 1.0, 0.131], ["N", 0.6667, 0.1667, 0.131], ["N", 0.8333, 0.5, 0.131], ["N", 0.0, 0.8333, 0.131], ["N", 1.0, 0.3333, 0.131], ["Ga", 0.1667, 0.6667, 0.1749], ["Ga", 0.3333, 1.0, 0.1749], ["Ga", 0.1667, 0.1667, 0.1749], ["Ga", 0.3333, 0.5, 0.1749], ["Ga", 0.5, 0.8333, 0.1749], ["Ga", 0.5, 0.3333, 0.1749], ["Ga", 0.6667, 0.6667, 0.1749], ["Ga", 0.8333, 1.0, 0.1749], ["Ga", 0.6667, 0.1667, 0.1749], ["Ga", 0.8333, 0.5, 0.1749], ["Ga", 0.0, 0.8333, 0.1749], ["Ga", 1.0, 0.3333, 0.1749], ["N", 0.0, 0.5, 0.1893], ["N", 0.1667, 0.8333, 0.1893], ["N", 0.0, 0.0, 0.1893], ["N", 0.1667, 0.3333, 0.1893], ["N", 0.3333, 0.6667, 0.1893], ["N", 0.3333, 0.1667, 0.1893], ["N", 0.5, 0.5, 0.1893], ["N", 0.6667, 0.8333, 0.1893], ["N", 0.5, 0.0, 0.1893], ["N", 0.6667, 0.3333, 0.1893], ["N", 0.8333, 0.6667, 0.1893], ["N", 0.8333, 0.1667, 0.1893], ["Ga", 0.0, 0.5, 0.2332], ["Ga", 0.1667, 0.8333, 0.2332], ["Ga", 0.0, 0.0, 0.2332], ["Ga", 0.1667, 0.3333, 0.2332], ["Ga", 0.3333, 0.6667, 0.2332], ["Ga", 0.3333, 0.1667, 0.2332], ["Ga", 0.5, 0.5, 0.2332], ["Ga", 0.6667, 0.8333, 0.2332], ["Ga", 0.5, 0.0, 0.2332], ["Ga", 0.6667, 0.3333, 0.2332], ["Ga", 0.8333, 0.6667, 0.2332], ["Ga", 0.8333, 0.1667, 0.2332], ["N", 0.1667, 0.6667, 0.2476], ["N", 0.3333, 1.0, 0.2476], ["N", 0.1667, 0.1667, 0.2476], ["N", 0.3333, 0.5, 0.2476], ["N", 0.5, 0.8333, 0.2476], ["N", 0.5, 0.3333, 0.2476], ["N", 0.6667, 0.6667, 0.2476], ["N", 0.8333, 1.0, 0.2476], ["N", 0.6667, 0.1667, 0.2476], ["N", 0.8333, 0.5, 0.2476], ["N", 0.0, 0.8333, 0.2476], ["N", 1.0, 0.3333, 0.2476], ["H", 0.3333, 1.0, 0.2705], ["H", 0.1667, 0.1667, 0.2705], ["H", 0.3333, 0.5, 0.2705], ["H", 0.5, 0.8333, 0.2705], ["H", 0.6667, 0.6667, 0.2705], ["H", 0.6667, 0.1667, 0.2705], ["H", 0.8333, 0.5, 0.2705], ["H", 0.0, 0.8333, 0.2705], ["H", 1.0, 0.3333, 0.2705], ["O", 0.1219, 0.3011, 0.9605], ["O", 0.1754, 0.8415, 0.9578], ["Ta", 0.0199, 0.4069, 0.8053], ["O", 0.8407, 0.1652, 0.6688], ["O", 0.5927, 0.1715, 0.7203], ["O", 0.2901, 0.2591, 0.8563], ["Ta", 0.5026, 0.3317, 0.7736], ["O", 0.3242, 0.9949, 0.9128], ["Ta", 0.4932, 0.1804, 0.9309], ["O", 0.0235, 0.778, 0.7963], ["O", 0.0483, 0.3375, 0.7171], ["O", 0.0578, 0.0144, 0.8956], ["O", 0.4103, 0.1447, 0.7923], ["Ta", 0.9912, 0.1692, 0.6905], ["O", 0.4748, 0.3746, 0.816], ["O", 0.4644, 0.4542, 0.6699], ["O", 0.1698, 0.8655, 0.6727], ["O", 0.4461, 0.7029, 0.7805], ["O", 0.9521, 0.477, 0.8404], ["O", 0.6759, 0.7678, 0.734], ["O", 0.9937, 0.4677, 0.9588], ["O", 0.9099, 0.1448, 0.9105], ["O", 0.6235, 0.2969, 0.959], ["Ta", 0.452, 0.8621, 0.7708], ["Sm", 0.8383, 0.567, 0.8165], ["O", 0.1223, 0.0122, 0.8271], ["O", 0.2364, 0.2553, 0.789], ["O", 0.7377, 0.851, 0.8947], ["O", 0.671, 0.8414, 0.9589], ["O", 0.875, 0.0026, 0.8303], ["Ta", 0.9967, 0.3104, 0.9351], ["O", 0.0335, 0.9935, 0.9598], ["O", 0.4215, 0.2747, 0.7323], ["Sm", 0.622, 0.6422, 0.937], ["O", 0.897, 0.2214, 0.7938], ["O", 0.6389, 0.1731, 0.9012], ["O", 0.9736, 0.9917, 0.7724], ["O", 0.0503, 0.5084, 0.6703], ["O", 0.1713, 0.3192, 0.6698], ["Sm", 0.0484, 0.2089, 0.7581], ["O", 0.8284, 0.6873, 0.6718], ["O", 0.3313, 0.6797, 0.8534], ["O", 0.6485, 0.8458, 0.6718], ["O", 0.0167, 0.7976, 0.9134], ["Ta", 0.735, 0.0702, 0.8248], ["O", 0.6814, 0.3458, 0.6681], ["Ta", 0.3265, 0.8174, 0.931], ["Ta", 0.689, 0.3648, 0.7088], ["Ta", 0.2887, 0.1753, 0.8189], ["O", 0.6572, 0.1844, 0.8349], ["O", 0.4873, 0.3062, 0.9059], ["O", 0.8718, 0.0736, 0.7225], ["O", 0.9933, 0.0148, 0.6702], ["O", 0.5077, 0.5083, 0.768], ["O", 0.3264, 0.4764, 0.7162], ["Sm", 0.9877, 0.8377, 0.6981], ["O", 0.8053, 0.6381, 0.9605], ["O", 0.1312, 0.376, 0.901], ["O", 0.8711, 0.2128, 0.8558], ["O", 0.7668, 0.625, 0.9003], ["Sm", 0.6949, 0.0019, 0.9269], ["O", 0.8261, 0.1786, 0.9595], ["O", 0.9857, 0.5393, 0.7837], ["O", 0.8616, 0.4297, 0.7196], ["O", 0.158, 0.437, 0.7777], ["O", 0.4961, 0.0007, 0.9548], ["Ta", 0.506, 0.7365, 0.8685], ["O", 0.3341, 0.6425, 0.6744], ["Sm", 0.3623, 0.5094, 0.8051], ["O", 0.1709, 0.6815, 0.91], ["O", 0.6944, 0.4286, 0.7754], ["Sm", 0.0557, 0.1914, 0.8712], ["Sm", 0.5362, 0.6491, 0.695], ["O", 0.9045, 0.4104, 0.9008], ["Ta", 0.0901, 0.7306, 0.7597], ["O", 0.1643, 0.8869, 0.7337], ["Sm", 0.1275, 0.5337, 0.8735], ["Ta", 0.326, 0.3131, 0.6991], ["Ta", 0.9385, 0.8948, 0.8069], ["Sm", 0.5134, 0.4406, 0.8679], ["O", 0.4702, 0.4833, 0.9615], ["O", 0.5361, 0.6261, 0.8398], ["O", 0.1519, 0.1717, 0.7171], ["Ta", 0.1688, 0.5224, 0.7009], ["O", 0.9036, 0.7005, 0.7426], ["O", 0.495, 0.0001, 0.6704], ["O", 0.3347, 0.7045, 0.9604], ["O", 0.7047, 0.4263, 0.857], ["O", 0.1476, 0.404, 0.8353], ["Sm", 0.9246, 0.5869, 0.9305], ["Ta", 0.881, 0.8106, 0.8868], ["O", 0.3204, 0.1387, 0.9558], ["O", 0.1553, 0.6354, 0.7305], ["Ta", 0.148, 0.9812, 0.9315], ["O", 0.2714, 0.8206, 0.7811], ["O", 0.3373, 0.1743, 0.673], ["Ta", 0.7595, 0.298, 0.8705], ["O", 0.4769, 0.839, 0.9055], ["O", 0.6217, 0.001, 0.7886], ["O", 0.485, 0.5934, 0.8961], ["O", 0.6142, 0.9197, 0.8486], ["Sm", 0.659, 0.0174, 0.7011], ["O", 0.8912, 0.7619, 0.8475], ["Ta", 0.7083, 0.6422, 0.7531], ["O", 0.4649, 0.8859, 0.7295], ["O", 0.767, 0.716, 0.7941], ["O", 0.6466, 0.5167, 0.7189], ["Sm", 0.3549, 0.0102, 0.7023]]}, "structure_after_r2scan": {"lattice_angstrom": [[9.567, 5.524, 0.0], [-9.567, 5.524, 0.0], [0.0, 0.0, 44.548]], "sites_fractional": [["Ga", 0.0069, 0.5054, 0.6302], ["Ga", 0.1669, 0.8393, 0.6322], ["Ga", 0.0006, 0.0025, 0.6271], ["Ga", 0.1708, 0.3363, 0.6267], ["Ga", 0.3354, 0.6699, 0.6314], ["Ga", 0.3362, 0.168, 0.6293], ["Ga", 0.4966, 0.4932, 0.6268], ["Ga", 0.6679, 0.8412, 0.6292], ["Ga", 0.4995, 0.0012, 0.6299], ["Ga", 0.6705, 0.3364, 0.6284], ["Ga", 0.8301, 0.6703, 0.632], ["Ga", 0.8338, 0.17, 0.6267], ["N", 0.1716, 0.6746, 0.6165], ["N", 0.3331, 0.0015, 0.6155], ["N", 0.1703, 0.1686, 0.6144], ["N", 0.3344, 0.504, 0.6145], ["N", 0.4984, 0.8347, 0.6152], ["N", 0.5023, 0.3312, 0.6139], ["N", 0.6624, 0.6675, 0.616], ["N", 0.8343, 0.0032, 0.6139], ["N", 0.6669, 0.1681, 0.6147], ["N", 0.8394, 0.5068, 0.6165], ["N", 0.9989, 0.8341, 0.6157], ["N", 0.003, 0.3372, 0.6147], ["Ga", 0.1681, 0.6687, 0.5724], ["Ga", 0.3329, 0.9996, 0.572], ["Ga", 0.1676, 0.1667, 0.5709], ["Ga", 0.3337, 0.5016, 0.5711], ["Ga", 0.4992, 0.8332, 0.5718], ["Ga", 0.5, 0.3324, 0.5708], ["Ga", 0.6668, 0.6673, 0.5719], ["Ga", 0.8331, 0.9999, 0.5707], ["Ga", 0.6658, 0.1663, 0.5712], ["Ga", 0.8349, 0.5019, 0.5722], ["Ga", 0.0001, 0.8325, 0.572], ["Ga", 0.0004, 0.3345, 0.571], ["N", 0.0, 0.5, 0.5572], ["N", 0.1667, 0.8333, 0.5572], ["N", 0.0, 0.0, 0.5572], ["N", 0.1667, 0.3333, 0.5572], ["N", 0.3333, 0.6667, 0.5572], ["N", 0.3333, 0.1667, 0.5572], ["N", 0.5, 0.5, 0.5572], ["N", 0.6667, 0.8333, 0.5572], ["N", 0.5, 0.0, 0.5572], ["N", 0.6667, 0.3333, 0.5572], ["N", 0.8333, 0.6667, 0.5572], ["N", 0.8333, 0.1667, 0.5572], ["Ga", 0.0, 0.5, 0.5132], ["Ga", 0.1667, 0.8333, 0.5132], ["Ga", 0.0, 0.0, 0.5132], ["Ga", 0.1667, 0.3333, 0.5132], ["Ga", 0.3333, 0.6667, 0.5132], ["Ga", 0.3333, 0.1667, 0.5132], ["Ga", 0.5, 0.5, 0.5132], ["Ga", 0.6667, 0.8333, 0.5132], ["Ga", 0.5, 0.0, 0.5132], ["Ga", 0.6667, 0.3333, 0.5132], ["Ga", 0.8333, 0.6667, 0.5132], ["Ga", 0.8333, 0.1667, 0.5132], ["N", 0.1667, 0.6667, 0.4989], ["N", 0.3333, 1.0, 0.4989], ["N", 0.1667, 0.1667, 0.4989], ["N", 0.3333, 0.5, 0.4989], ["N", 0.5, 0.8333, 0.4989], ["N", 0.5, 0.3333, 0.4989], ["N", 0.6667, 0.6667, 0.4989], ["N", 0.8333, 1.0, 0.4989], ["N", 0.6667, 0.1667, 0.4989], ["N", 0.8333, 0.5, 0.4989], ["N", 0.0, 0.8333, 0.4989], ["N", 1.0, 0.3333, 0.4989], ["Ga", 0.1667, 0.6667, 0.4549], ["Ga", 0.3333, 1.0, 0.4549], ["Ga", 0.1667, 0.1667, 0.4549], ["Ga", 0.3333, 0.5, 0.4549], ["Ga", 0.5, 0.8333, 0.4549], ["Ga", 0.5, 0.3333, 0.4549], ["Ga", 0.6667, 0.6667, 0.4549], ["Ga", 0.8333, 1.0, 0.4549], ["Ga", 0.6667, 0.1667, 0.4549], ["Ga", 0.8333, 0.5, 0.4549], ["Ga", 0.0, 0.8333, 0.4549], ["Ga", 1.0, 0.3333, 0.4549], ["N", 0.0, 0.5, 0.4406], ["N", 0.1667, 0.8333, 0.4406], ["N", 0.0, 0.0, 0.4406], ["N", 0.1667, 0.3333, 0.4406], ["N", 0.3333, 0.6667, 0.4406], ["N", 0.3333, 0.1667, 0.4406], ["N", 0.5, 0.5, 0.4406], ["N", 0.6667, 0.8333, 0.4406], ["N", 0.5, 0.0, 0.4406], ["N", 0.6667, 0.3333, 0.4406], ["N", 0.8333, 0.6667, 0.4406], ["N", 0.8333, 0.1667, 0.4406], ["Ga", 0.0, 0.5, 0.3966], ["Ga", 0.1667, 0.8333, 0.3966], ["Ga", 0.0, 0.0, 0.3966], ["Ga", 0.1667, 0.3333, 0.3966], ["Ga", 0.3333, 0.6667, 0.3966], ["Ga", 0.3333, 0.1667, 0.3966], ["Ga", 0.5, 0.5, 0.3966], ["Ga", 0.6667, 0.8333, 0.3966], ["Ga", 0.5, 0.0, 0.3966], ["Ga", 0.6667, 0.3333, 0.3966], ["Ga", 0.8333, 0.6667, 0.3966], ["Ga", 0.8333, 0.1667, 0.3966], ["N", 0.1667, 0.6667, 0.3823], ["N", 0.3333, 1.0, 0.3823], ["N", 0.1667, 0.1667, 0.3823], ["N", 0.3333, 0.5, 0.3823], ["N", 0.5, 0.8333, 0.3823], ["N", 0.5, 0.3333, 0.3823], ["N", 0.6667, 0.6667, 0.3823], ["N", 0.8333, 1.0, 0.3823], ["N", 0.6667, 0.1667, 0.3823], ["N", 0.8333, 0.5, 0.3823], ["N", 0.0, 0.8333, 0.3823], ["N", 1.0, 0.3333, 0.3823], ["H", 0.3333, 1.0, 0.3594], ["H", 0.1667, 0.1667, 0.3594], ["H", 0.3333, 0.5, 0.3594], ["H", 0.5, 0.8333, 0.3594], ["H", 0.6667, 0.6667, 0.3594], ["H", 0.6667, 0.1667, 0.3594], ["H", 0.8333, 0.5, 0.3594], ["H", 0.0, 0.8333, 0.3594], ["H", 1.0, 0.3333, 0.3594], ["Ga", 0.0011, 0.4927, 0.001], ["Ga", 0.1656, 0.8318, 0.0005], ["Ga", 0.0015, 0.9985, 0.0008], ["Ga", 0.1665, 0.3305, 0.001], ["Ga", 0.3338, 0.6671, 0.0008], ["Ga", 0.3325, 0.1657, 0.9994], ["Ga", 0.4931, 0.4933, 0.0017], ["Ga", 0.6671, 0.8335, 0.0009], ["Ga", 0.5, 0.9982, 0.9988], ["Ga", 0.6633, 0.3288, 0.0008], ["Ga", 0.828, 0.6615, 0.0013], ["Ga", 0.8338, 0.1674, 0.0009], ["N", 0.1643, 0.6648, 0.0142], ["N", 0.3337, 0.9986, 0.0138], ["N", 0.1685, 0.165, 0.0147], ["N", 0.3277, 0.4994, 0.0152], ["N", 0.5004, 0.8345, 0.0147], ["N", 0.4975, 0.3278, 0.0153], ["N", 0.6628, 0.6645, 0.0152], ["N", 0.8361, 0.0005, 0.0142], ["N", 0.6646, 0.1625, 0.0145], ["N", 0.8329, 0.4942, 0.0142], ["N", 0.9982, 0.8295, 0.0145], ["N", 0.0001, 0.3295, 0.0159], ["Ga", 0.1663, 0.6665, 0.0582], ["Ga", 0.3341, 0.0003, 0.0578], ["Ga", 0.1675, 0.1667, 0.0583], ["Ga", 0.3323, 0.5001, 0.0586], ["Ga", 0.5002, 0.8341, 0.0582], ["Ga", 0.4995, 0.3322, 0.0585], ["Ga", 0.6661, 0.6666, 0.0585], ["Ga", 0.8339, 0.0003, 0.0582], ["Ga", 0.666, 0.1657, 0.0581], ["Ga", 0.8333, 0.4989, 0.0581], ["Ga", 0.9999, 0.8328, 0.0583], ["Ga", 0.0001, 0.3329, 0.0589], ["N", 0.0, 0.5, 0.0727], ["N", 0.1667, 0.8333, 0.0727], ["N", 0.0, 0.0, 0.0727], ["N", 0.1667, 0.3333, 0.0727], ["N", 0.3333, 0.6667, 0.0727], ["N", 0.3333, 0.1667, 0.0727], ["N", 0.5, 0.5, 0.0727], ["N", 0.6667, 0.8333, 0.0727], ["N", 0.5, 0.0, 0.0727], ["N", 0.6667, 0.3333, 0.0727], ["N", 0.8333, 0.6667, 0.0727], ["N", 0.8333, 0.1667, 0.0727], ["Ga", 0.0, 0.5, 0.1166], ["Ga", 0.1667, 0.8333, 0.1166], ["Ga", 0.0, 0.0, 0.1166], ["Ga", 0.1667, 0.3333, 0.1166], ["Ga", 0.3333, 0.6667, 0.1166], ["Ga", 0.3333, 0.1667, 0.1166], ["Ga", 0.5, 0.5, 0.1166], ["Ga", 0.6667, 0.8333, 0.1166], ["Ga", 0.5, 0.0, 0.1166], ["Ga", 0.6667, 0.3333, 0.1166], ["Ga", 0.8333, 0.6667, 0.1166], ["Ga", 0.8333, 0.1667, 0.1166], ["N", 0.1667, 0.6667, 0.131], ["N", 0.3333, 1.0, 0.131], ["N", 0.1667, 0.1667, 0.131], ["N", 0.3333, 0.5, 0.131], ["N", 0.5, 0.8333, 0.131], ["N", 0.5, 0.3333, 0.131], ["N", 0.6667, 0.6667, 0.131], ["N", 0.8333, 1.0, 0.131], ["N", 0.6667, 0.1667, 0.131], ["N", 0.8333, 0.5, 0.131], ["N", 0.0, 0.8333, 0.131], ["N", 1.0, 0.3333, 0.131], ["Ga", 0.1667, 0.6667, 0.1749], ["Ga", 0.3333, 1.0, 0.1749], ["Ga", 0.1667, 0.1667, 0.1749], ["Ga", 0.3333, 0.5, 0.1749], ["Ga", 0.5, 0.8333, 0.1749], ["Ga", 0.5, 0.3333, 0.1749], ["Ga", 0.6667, 0.6667, 0.1749], ["Ga", 0.8333, 1.0, 0.1749], ["Ga", 0.6667, 0.1667, 0.1749], ["Ga", 0.8333, 0.5, 0.1749], ["Ga", 0.0, 0.8333, 0.1749], ["Ga", 1.0, 0.3333, 0.1749], ["N", 0.0, 0.5, 0.1893], ["N", 0.1667, 0.8333, 0.1893], ["N", 0.0, 0.0, 0.1893], ["N", 0.1667, 0.3333, 0.1893], ["N", 0.3333, 0.6667, 0.1893], ["N", 0.3333, 0.1667, 0.1893], ["N", 0.5, 0.5, 0.1893], ["N", 0.6667, 0.8333, 0.1893], ["N", 0.5, 0.0, 0.1893], ["N", 0.6667, 0.3333, 0.1893], ["N", 0.8333, 0.6667, 0.1893], ["N", 0.8333, 0.1667, 0.1893], ["Ga", 0.0, 0.5, 0.2332], ["Ga", 0.1667, 0.8333, 0.2332], ["Ga", 0.0, 0.0, 0.2332], ["Ga", 0.1667, 0.3333, 0.2332], ["Ga", 0.3333, 0.6667, 0.2332], ["Ga", 0.3333, 0.1667, 0.2332], ["Ga", 0.5, 0.5, 0.2332], ["Ga", 0.6667, 0.8333, 0.2332], ["Ga", 0.5, 0.0, 0.2332], ["Ga", 0.6667, 0.3333, 0.2332], ["Ga", 0.8333, 0.6667, 0.2332], ["Ga", 0.8333, 0.1667, 0.2332], ["N", 0.1667, 0.6667, 0.2476], ["N", 0.3333, 1.0, 0.2476], ["N", 0.1667, 0.1667, 0.2476], ["N", 0.3333, 0.5, 0.2476], ["N", 0.5, 0.8333, 0.2476], ["N", 0.5, 0.3333, 0.2476], ["N", 0.6667, 0.6667, 0.2476], ["N", 0.8333, 1.0, 0.2476], ["N", 0.6667, 0.1667, 0.2476], ["N", 0.8333, 0.5, 0.2476], ["N", 0.0, 0.8333, 0.2476], ["N", 1.0, 0.3333, 0.2476], ["H", 0.3333, 1.0, 0.2705], ["H", 0.1667, 0.1667, 0.2705], ["H", 0.3333, 0.5, 0.2705], ["H", 0.5, 0.8333, 0.2705], ["H", 0.6667, 0.6667, 0.2705], ["H", 0.6667, 0.1667, 0.2705], ["H", 0.8333, 0.5, 0.2705], ["H", 0.0, 0.8333, 0.2705], ["H", 1.0, 0.3333, 0.2705], ["O", 0.1302, 0.2986, 0.9606], ["O", 0.1759, 0.8397, 0.958], ["Ta", 0.0312, 0.4135, 0.8051], ["O", 0.8496, 0.1789, 0.6686], ["O", 0.606, 0.1845, 0.7226], ["O", 0.3096, 0.2646, 0.8558], ["Ta", 0.5105, 0.3328, 0.7718], ["O", 0.3278, 0.9973, 0.9135], ["Ta", 0.4947, 0.1814, 0.9322], ["O", 0.0314, 0.7821, 0.7967], ["O", 0.0608, 0.3468, 0.7165], ["O", 0.0628, 0.014, 0.8962], ["O", 0.4247, 0.1466, 0.7908], ["Ta", 0.9997, 0.1803, 0.6896], ["O", 0.4998, 0.3787, 0.8156], ["O", 0.4705, 0.4531, 0.6679], ["O", 0.1632, 0.8677, 0.673], ["O", 0.4683, 0.7154, 0.7787], ["O", 0.9779, 0.4944, 0.8393], ["O", 0.6985, 0.782, 0.7326], ["O", 0.0064, 0.4676, 0.9593], ["O", 0.9182, 0.1479, 0.9098], ["O", 0.6284, 0.2959, 0.9599], ["Ta", 0.4568, 0.8679, 0.7717], ["Sm", 0.8411, 0.5664, 0.8157], ["O", 0.1336, 0.0267, 0.8263], ["O", 0.2649, 0.2681, 0.7885], ["O", 0.7385, 0.8516, 0.8933], ["O", 0.6714, 0.8406, 0.9598], ["O", 0.8818, 0.0092, 0.8286], ["Ta", 0.0079, 0.3115, 0.935], ["O", 0.0337, 0.9924, 0.96], ["O", 0.427, 0.2789, 0.7306], ["Sm", 0.6156, 0.6364, 0.9376], ["O", 0.9052, 0.2293, 0.7935], ["O", 0.6383, 0.1723, 0.9021], ["O", 0.987, 0.9938, 0.7714], ["O", 0.0609, 0.5155, 0.6698], ["O", 0.1797, 0.3278, 0.6689], ["Sm", 0.0694, 0.2194, 0.7577], ["O", 0.8123, 0.6972, 0.6718], ["O", 0.3551, 0.6783, 0.8473], ["O", 0.6623, 0.8638, 0.6699], ["O", 0.0164, 0.7982, 0.9138], ["Ta", 0.7425, 0.0796, 0.8238], ["O", 0.6784, 0.3469, 0.6688], ["Ta", 0.3331, 0.8207, 0.9314], ["Ta", 0.7014, 0.3748, 0.7095], ["Ta", 0.309, 0.1809, 0.8186], ["O", 0.6624, 0.1899, 0.8356], ["O", 0.4938, 0.3142, 0.9088], ["O", 0.8873, 0.0807, 0.722], ["O", 0.9971, 0.0261, 0.6684], ["O", 0.5191, 0.5123, 0.7677], ["O", 0.3371, 0.4824, 0.7148], ["Sm", 0.9825, 0.8508, 0.7001], ["O", 0.805, 0.6373, 0.9611], ["O", 0.144, 0.3785, 0.9016], ["O", 0.8794, 0.2202, 0.8549], ["O", 0.7658, 0.6254, 0.8993], ["Sm", 0.6998, 0.0037, 0.9267], ["O", 0.8355, 0.182, 0.9597], ["O", 0.99, 0.5389, 0.7822], ["O", 0.8777, 0.4432, 0.7173], ["O", 0.1732, 0.4499, 0.778], ["O", 0.4959, 0.0001, 0.9555], ["Ta", 0.5249, 0.7444, 0.8672], ["O", 0.3452, 0.6501, 0.6732], ["Sm", 0.3789, 0.5228, 0.8067], ["O", 0.1752, 0.688, 0.9105], ["O", 0.7019, 0.4271, 0.7716], ["Sm", 0.0665, 0.1919, 0.869], ["Sm", 0.5646, 0.6585, 0.6918], ["O", 0.9142, 0.4041, 0.9013], ["Ta", 0.0959, 0.7306, 0.76], ["O", 0.1647, 0.889, 0.7353], ["Sm", 0.1513, 0.5444, 0.8731], ["Ta", 0.3347, 0.3202, 0.6973], ["Ta", 0.9491, 0.9014, 0.8065], ["Sm", 0.532, 0.4468, 0.8684], ["O", 0.463, 0.4707, 0.9626], ["O", 0.5752, 0.6452, 0.8403], ["O", 0.1604, 0.1726, 0.7147], ["Ta", 0.1822, 0.5325, 0.7], ["O", 0.9065, 0.6971, 0.744], ["O", 0.4989, 0.0073, 0.6706], ["O", 0.3404, 0.7048, 0.9603], ["O", 0.7271, 0.4317, 0.8593], ["O", 0.1558, 0.3981, 0.8347], ["Sm", 0.9284, 0.584, 0.931], ["Ta", 0.8846, 0.8117, 0.8867], ["O", 0.3223, 0.138, 0.9568], ["O", 0.1688, 0.6446, 0.7298], ["Ta", 0.1493, 0.9799, 0.9322], ["O", 0.2731, 0.8124, 0.7829], ["O", 0.3388, 0.1779, 0.6713], ["Ta", 0.7658, 0.2938, 0.8723], ["O", 0.4747, 0.8372, 0.9042], ["O", 0.6284, 0.0111, 0.7883], ["O", 0.4806, 0.5952, 0.8949], ["O", 0.625, 0.9322, 0.8488], ["Sm", 0.6666, 0.0242, 0.7029], ["O", 0.9042, 0.7711, 0.8475], ["Ta", 0.7149, 0.6494, 0.7532], ["O", 0.4651, 0.8942, 0.7308], ["O", 0.7751, 0.7258, 0.7936], ["O", 0.6554, 0.5242, 0.7185], ["Sm", 0.3566, 0.0195, 0.7035]]}, "definitions": "The barrier for holes is the channel's valence edge less the insulator's, and that for electrons is the insulator's conduction edge less the channel's. By our own rule, the glass's valence edge passes over one filled level for every 20 anions, which in oxides usually puts it 0.2 to 0.7 eV under the highest, and with nitrogen can put it further. Its conduction edge passes over up to as many empty levels that are spread over fewer than ten atoms.", "run_times": ["r²SCAN and HSE06 on the channel's crystal in our DFT code (4 atoms): 11 s on 16 vCPUs (Intel Xeon).", "melt, quench and vibrations of the glass with PET-MAD, 6 runs (93 atoms): 1,441 to 2,507 s each on 4 vCPUs (AMD EPYC).", "r²SCAN relaxation of the glass in our DFT code, 6 runs (93 atoms): 214 to 911 s each on 16 vCPUs (Intel Xeon).", "levels of the glass in our DFT code, once with HSE06 and twice with dielectric-dependent PBE0, 6 runs (93 atoms): 222 to 548 s each on 16 vCPUs (AMD EPYC, Intel Xeon).", "melt and quench of the insulator on the channel with PET-MAD, 10 runs (276 atoms): 1,202 to 2,524 s each on 16 vCPUs (AMD EPYC).", "r²SCAN relaxation of the stack in our DFT code, 10 runs (366 atoms): 435 to 1,155 s each on 16 vCPUs (Intel Xeon)."]}